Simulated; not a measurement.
{"formula": "LaCoAs2", "space_group": "P4/nmm", "property": "magnetic ground state among collinear orders", "method": {"name": "r²SCAN", "program": "dft", "known_error": "On metals of V to Ni other than oxides and halides in our tests, it told rightly whether a magnet has a net moment or is an antiferromagnet in 82 of 96, made strong magnets' net moments 14% too large on average, and gave moments to 13 of 22 that have no magnetic order. Its competing phases and elements may have used any of our builds. Put on one zero, their energies agreed within 0.13 meV per atom in nine of ten, but about one magnetic run in fifty ended in another state."}, "notes": ["The moments are spins alone, and a site's is that within a sphere whose radius is about 0.4 of its atom's shortest bond.", "r²SCAN puts the magnetic metals Cr, Fe and Co too low in energy beside many of their compounds, so one that has been made can seem unstable, most of all where that element is among its competing phases.", "Plain r²SCAN's moments in the antiferromagnetic metals that we tested were about right where the measured ones are large, but 1 to 2 μB too high where those are about 2 μB or less. Plain r²SCAN also gives moments, small or large, to many metals that have no magnetic order."], "caution": "Some of these results are doubtful; see the notes after them.", "structure": {"origin_choice": 2, "cell": {"a": 3.975, "c": 10.269}, "sites": [["La", "2c", 0.25, 0.25, 0.2613], ["Co", "2a", 0.75, 0.25, 0], ["As", "2b", 0.75, 0.25, 0.5], ["As", "2c", 0.25, 0.25, 0.8766]], "relaxed_in": "r²SCAN", "starting_structure": "a calculated one from the Alexandria database"}, "values": {"magnetic_order": "antiferromagnetic", "kind_of_order_is_decided_in_this_method": true, "net_moment_μB_per_formula_unit": 0.0, "site_moments_μB": {"Co": [1.11, -1.11]}, "list_of_orders": [{"order": "spins opposed in none of the Co–Co pairs at 2.84 Å and all at 10.10 Å (0.8 μB on Co)", "energy_meV_per_magnetic_atom": -3.4}, {"order": "spins opposed in none of the Co–Co pairs at 2.84 Å and half at 10.10 Å (0.8 μB on Co)", "energy_meV_per_magnetic_atom": -1.2}, {"order": "parallel spins (0.8 μB on Co)", "energy_meV_per_magnetic_atom": 0}, {"order": "spins opposed in 1/4 of the Co–Co pairs at 2.84 Å and all at 10.10 Å", "energy_meV_per_magnetic_atom": 2.6}, {"order": "the ground state's order (spins opposed in half of the Co–Co pairs at 2.84 Å and half at 10.10 Å)", "energy_meV_per_magnetic_atom": 14.5}, {"order": "spins opposed in all of the Co–Co pairs at 2.84 Å and none at 10.10 Å", "energy_meV_per_magnetic_atom": 105}]}, "ground_state": {"method": "r²SCAN", "program": "dft", "energy_above_hull_meV_per_atom": 111}, "notes_on_the_results": {"notes": ["By their coarse meshes of k-points, the list's energies can be several meV off.", "Spins are opposed in half of the Co–Co pairs at 2.81 Å and in all at 3.98 Å.", "This is the lowest state found from 12 collinear starts. The list's distances and energies, per Co, are from rougher runs with fewer k-points, on the structure relaxed from parallel spins. With the two compared states relaxed and with the full k-points, this state lies 10.8 meV per Co below parallel spins. The order that is lowest in the list ends 9.4 meV per Co above this one. The list leaves out further states, from +14.0 up.", "In its magnetic order, a distortion strains the crystal by up to 0.9%, which is averaged out in the structure that is given."]}}